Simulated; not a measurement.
{"formula": "C10H5ClO3", "space_group": "P-1", "property": "refractive index and optical absorption", "method": {"name": "r²SCAN+rVV10 by independent particles, moved to HSE06's gap, without excitons, local fields, phonons or spin–orbit coupling", "program": "dft", "known_error": "In our tests on three crystals of molecules or rare-gas atoms the refractive index was 6 to 9% too high, partly because their relaxed cells are denser than the measured ones."}, "notes": ["Local fields, which are strong in a molecule or a molecular ion, would lower the index most along its bonds, and can halve the birefringence, though they hardly changed a carbonate's.", "The onsets rest on HSE06's gap, which is too narrow in such crystals, and leave out excitons, which lower a real edge and so take back much of that error, or reverse it. In our two tests, that gap lay 0.3 and 0.4 eV above the measured edge of absorption.", "Coordinates of k are in the reciprocal axes of the conventional cell.", "The remaining notes are on the crystal's structure and ground state.", "In a crystal of molecules, the gap in r²SCAN+rVV10 was typically 35 to 45% narrower than by G₀W₀ in our tests."], "structure": {"cell": {"a": 3.769, "b": 5.826, "c": 18.275, "alpha": 85.66, "beta": 88.2, "gamma": 85.41}, "sites": [["C", "2i", 0.0124, 0.2396, 0.201], ["C", "2i", 0.0347, 0.3062, 0.3344], ["C", "2i", 0.0825, 0.1988, 0.0644], ["C", "2i", 0.1076, 0.3753, 0.2608], ["C", "2i", 0.1233, 0.437, 0.3899], ["C", "2i", 0.1358, 0.3263, 0.1287], ["C", "2i", 0.2728, 0.5802, 0.2452], ["C", "2i", 0.2823, 0.6428, 0.3713], ["C", "2i", 0.2998, 0.5269, 0.1201], ["C", "2i", 0.3596, 0.7188, 0.2996], ["H", "2i", 0.0794, 0.9503, 0.9255], ["H", "2i", 0.0944, 0.8524, 0.6533], ["H", "2i", 0.0697, 0.3828, 0.4468], ["H", "2i", 0.3938, 0.6004, 0.0675], ["H", "2i", 0.4924, 0.8745, 0.2848], ["O", "2i", 0.1602, 0.9313, 0.7884], ["O", "2i", 0.2069, 0.2485, 0.0033], ["O", "2i", 0.3639, 0.6549, 0.1746], ["Cl", "2i", 0.3944, 0.8066, 0.4415]], "relaxed_in": "r²SCAN+rVV10", "starting_structure": "a measured one from the Crystallography Open Database"}, "values": {"refractive_index_at_long_wavelengths": 1.84, "electronic_permittivity": 3.37, "refractive_index_at_589_nm": 1.89, "refractive_index_at_589_nm_by_polarisation": {"at 34° from a": 1.51, "at 52° from c": 1.97, "at 39° from c": 2.14}, "birefringence_at_long_wavelengths": 0.558, "birefringence_at_589_nm": 0.63, "abbe_number": 20, "onset_of_direct_absorption_at_1_per_μm_eV": 4.47, "onset_above_band_gap_eV": 0.61, "onset_of_direct_absorption_at_10_per_μm_eV": 4.71, "direct_absorption_at_589_nm_per_μm": 0, "efficiency_of_an_ideal_solar_cell_0.5_μm_thick_by_direct_absorption_percent": 0.0}, "ground_state": {"method": "r²SCAN+rVV10", "program": "dft", "energy_above_hull_meV_per_atom": 306, "magnetic_order": "none"}, "notes_on_the_results": {"notes": ["Every transition is moved up by 1.32 eV, which makes the least direct gap 3.93 eV, as in HSE06. The band gap in HSE06 is 3.86 eV, and without phonons nothing is absorbed between the two.", "The transition across r²SCAN+rVV10's least direct gap, at the zone-boundary point k = (0, 0.5, 0), is weak: its Kane energy 2|p|²/m is 0.02 eV, as a mean over polarisations. The first transition at that point whose mean Kane energy is 1 eV or more lies 1.05 eV higher.", "Direct absorption that is under 1 per μm, but can still matter in a thick piece, begins at the least direct gap of 3.93 eV.", "Some polarisation reaches 1 per μm at 4.22 eV, and at 4.80 eV all of them do, a spread of 0.58 eV. The first polarisation lies at 28° from b and the last at 26° from a, 84° apart. In between, the strongest absorption falls back to 1.0 per μm, at 4.39 eV.", "Up to 11 eV, the mean ε₂, smoothed by 0.1 eV, has peaks of 7.9 at 5.3 eV, 2.1 at 6.5 eV, 1.8 at 7.1 eV and 1.8 at 7.8 eV."]}, "run_times": {"this_property": ["HSE06 single point with band energies (38 atoms, 24 k-points, bands at 5 k-points): 31 s on 16 vCPUs (Intel Xeon).", "r²SCAN+rVV10 single point with independent-particle optics (38 atoms, 48 k-points, 12-point k-mesh for the optics, 165 bands, k·p interpolation between the k-points): 28 s on 16 vCPUs (Intel Xeon).", "r²SCAN+rVV10 single point with independent-particle optics (38 atoms, 48 k-points, 1 k-point for the optics, 55 empty bands): 17 s on 16 vCPUs (AMD EPYC).", "Together these used 20 vCPU-minutes."]}}